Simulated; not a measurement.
{"formula": "Ag2GeTe3", "space_group": "Imm2", "property": "relaxed structure and formation energy", "method": {"name": "r²SCAN+rVV10", "program": "dft", "known_error": "On compounds with a large volume per atom in our tests, it missed measured formation enthalpies by 0.06 eV per atom and volumes by 1.7% on average. Its competing phases and elements may have used one too. Put on one zero, their energies agreed within 0.13 meV per atom in nine of ten, but about one magnetic run in fifty ended in another state."}, "notes": ["A learned potential took the relaxation's first steps, and DFT finished it. No distortion of lower symmetry was looked for, except any that an order of spins or orbitals brings, so the crystal may be unstable against one.", "The values with spin–orbit coupling rest on a further run, with no atom moved. All the others leave it out.", "The hull is built from a list of measured and predicted phases of these elements, in the same method. Most of those were relaxed by a learned potential and then loosely by DFT, which in a few left the potential's cell as it was.", "In our tests the cohesive energies of 22 transition metals missed by 0.4 eV per atom on average, and a compound carries its elements' errors in proportion.", "The states at the Fermi level are averaged over about 0.1 eV.", "A label such as Te1 counts that element's sites, in the structure's order.", "The formation energy is relative to fcc Ag, diamond Ge and trigonal Te.", "r²SCAN+rVV10 puts Cu's and Ag's filled d levels too high, so such a compound's gap is typically 0.6 to 1.1 eV too narrow, and can close."], "structure": {"cell": {"a": 4.441, "b": 13.141, "c": 6.329}, "sites": [["Ag", "4d", 0, 0.3372, 0], ["Ge", "2a", 0, 0, 0.0272], ["Te", "2b", 0, 0.5, 0.2775], ["Te", "4d", 0, 0.1644, 0.2483]], "relaxed_in": "r²SCAN+rVV10", "before_relaxation": {"source": "a calculated one, made by putting other elements into a structure from the Materials Project or the Crystallography Open Database and relaxing it with the learned potential PET-OMat", "space_group": "Imm2", "cell": {"a": 4.584, "b": 13.405, "c": 6.31}, "sites": [["Ag", "4d", 0, 0.3357, 0], ["Ge", "2a", 0, 0, 0.0212], ["Te", "2b", 0, 0.5, 0.2796], ["Te", "4d", 0, 0.1635, 0.2523]]}}, "values": {"formation_energy_eV_per_atom": -0.044, "energy_above_hull_meV_per_atom": 21, "cohesive_energy_eV_per_atom": 3.03, "band_gap_eV": 0.0, "states_at_fermi_level_per_eV_per_atom": 0.17, "unenhanced_sommerfeld_coefficient_mJ_per_K2_per_mol_of_atoms": 0.4, "density_g_per_cm3": 6.03, "volume_Å3_per_atom": 30.78, "magnetic_order": "none", "formation_energy_with_spin_orbit_eV_per_atom": -0.042, "band_gap_with_spin_orbit_eV": 0.0, "states_at_fermi_level_with_spin_orbit_per_eV_per_atom": 0.16, "dimensions_of_bonding": 3, "is_polar": true, "nearest_neighbours_Å": {"Ge–Te": 2.57, "Ag–Te": 2.73}, "neighbours": {"Ag": "4 Te (2 at 2.73, 1 at 2.76 and 1 at 2.77 Å) [AgTe₄ tetrahedron, angles 106 to 112°]", "Ge": "4 Te (2 at 2.57 and 2 at 2.73 Å) [GeTe₄ tetrahedron]", "Te1": "2 Ge at 2.73 Å and 2 Ag at 2.77 Å", "Te2": "1 Ge at 2.57 Å and 3 Ag (2 at 2.73 and 1 at 2.76 Å)"}, "lowest_mixture_of_other_formulas": [{"formula": "Ag8GeTe6", "space_group": "Pna2_1", "share_of_atoms": 0.625, "formation_energy_eV_per_atom": -0.076, "structure_is_by_analogy": true}, {"formula": "GeTe", "space_group": "R-3m", "share_of_atoms": 0.25, "formation_energy_eV_per_atom": -0.069, "structure_is_from": "Alexandria"}, {"formula": "Te", "share_of_atoms": 0.125}], "energy_above_that_mixture_meV_per_atom": 21}, "measured": ["Measured on Ag2GeTe3 (phase not stated): band gap 0.25 eV (existence of the compound disputed).", "Measured on Ag2GeTe3 (phase not stated): band gap 0.25 eV (electrical)."], "notes_on_the_results": {"notes": ["Through its 4 Te, Ag shares corners with 7 Ag (Ag–Te–Ag 101 to 110°) and 5 Ge. Through its 4 Te, Ge shares corners with 10 Ag and 2 Ge (Ge–Te–Ge 109°).", "Another structure of this formula, one from our own calculations in space group Cc, lies 8 meV per atom below the crystal. That structure has a formation energy of −0.052 eV per atom and 30.5 Å³ per atom, and is listed with 12 atoms in its primitive cell. On its own mesh of k-points, that structure's gap is 0.2 eV in r²SCAN+rVV10 (a full calculation, which looks between those k-points, may find it up to 1 eV narrower, or closed).", "The relaxed crystal is itself among the listed phases, one built by analogy with a form of Cu₂GeTe₃.", "No lower state came from starting with parallel spins.", "It has no gap, as the valence and conduction bands overlap, by at least 0.31 eV.", "With spin–orbit coupling it has no gap, as the valence and conduction bands overlap by at least 0.27 eV. Without it there is none, as they overlap by at least 0.31 eV. The two overlaps come from different k-points, so a change in them needn't all be the coupling's."]}, "run_times": {"relaxation_and_ground_state": ["The learned potential PET-MAD, first guess at the structure, which DFT may not use (6 atoms): 9 s on 4 vCPUs (Intel Xeon).", "r²SCAN+rVV10 single point, 5 runs (6 atoms): from 12 s (200 k-points, spin-polarised, light settings) to 32 s (480 k-points) on 4 vCPUs (Intel Xeon), summing to 1.7 min.", "r²SCAN+rVV10 relaxation (6 atoms, 192 k-points, 6 steps): 15 s on 4 vCPUs (AMD EPYC 9R45).", "r²SCAN+rVV10 single point with band energies, 4 runs (6 atoms, 243 k-points): from 16 s (bands at 24 k-points) to 58 s (bands at 642 k-points) on 4 vCPUs (Intel Xeon), summing to 2.3 min.", "r²SCAN+rVV10 single point with density of states (6 atoms, 135 k-points, 1,080-point k-mesh for the density of states): 42 s on 4 vCPUs (Intel Xeon 6975P-C).", "r²SCAN+rVV10+SOC single point with density of states (6 atoms, 135 k-points, 1,080-point k-mesh for the density of states): 32 s on 16 vCPUs (AMD EPYC).", "r²SCAN+rVV10+SOC single point with band energies (6 atoms, 135 k-points, bands at 11 k-points): 44 s on 4 vCPUs (Intel Xeon Platinum 8488C).", "Together these used 32 vCPU-minutes."]}}